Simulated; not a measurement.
{"formula": "Na5GaPb2", "space_group": "P2_1/m", "property": "Bader charges", "method": {"name": "r²SCAN, with Bader's analysis of the density", "program": "our DFT code", "known_error": "In our tests on over 100 crystals, our DFT code's and VASP's mean charges of an element differed by 0.01 e in the median, and by about 0.3 e at most, in perchlorates, where our DFT code's match a calculation with all the electrons."}, "notes": ["A Bader charge is not an oxidation state: in a salt it's usually smaller, and in an alloy it also counts how the atoms share the space.", "Our own script averages the atoms' charges, and gives any maximum of the density on a bond between two like atoms of a non-metal or metalloid to those atoms.", "The values leave out spin–orbit coupling.", "The remaining notes are on the crystal's structure and ground state.", "Without spin–orbit coupling, the gap in r²SCAN of a compound of Pb, Bi or Po can be far wider than the real one, as it is in PbTe and Bi₂Te₃.", "With spin–orbit coupling a gap in r²SCAN is usually too narrow, so it needn't be nearer the real one than the gap without."], "values": {"mean_charges_e": {"Na": 0.77, "Ga": -0.6, "Pb": -1.63}, "mean_basin_volumes_Å3": {"Na": 12.8, "Ga": 42.4, "Pb": 71.3}}, "structure": {"cell": {"a": 5.872, "b": 9.691, "c": 8.839, "beta": 97.66}, "sites": [["Na", "2e", 0.0816, 0.25, 0.4731], ["Na", "4f", 0.1833, 0.5767, 0.8946], ["Na", "4f", 0.4117, 0.5741, 0.3058], ["Ga", "2e", 0.3099, 0.25, 0.098], ["Pb", "2e", 0.0759, 0.25, 0.8274], ["Pb", "2e", 0.5611, 0.25, 0.3637]], "relaxed_in": "r²SCAN", "starting_structure": "a guess, made by putting other elements into another crystal's structure, and relaxing or resizing it with learned potentials"}, "ground_state": {"method": "r²SCAN", "program": "our DFT code", "energy_above_hull_meV_per_atom": 36, "magnetic_order": "none"}, "run_times": {"this_property": ["Our DFT code, r²SCAN single point with Bader charges (16 atoms, 84 k-points): 20 s on 16 vCPUs (Intel Xeon)."]}}